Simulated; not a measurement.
{"formula": "Mg14ZnSi", "space_group": "Amm2", "property": "optical response and colour of a metal", "method": {"name": "r²SCAN", "program": "dft", "known_error": "In our tests on 21 metals, its reflectance near 633 nm missed the measured one by 4 percentage points in the median, but by 19 to 28 in copper, TiN and AuAl₂, and in an earlier test by 38 in VN."}, "notes": ["The spectrum is that of independent particles, without local fields or spin–orbit coupling. The free electrons' damping isn't calculated, but taken as 0.1 eV. The transitions between bands are smeared by 0.1 eV, and their lifetimes, which would smooth peaks and dips, are left out.", "A reflectance is a flat surface's at normal incidence, and the colour is that of its mirror reflection in daylight. They and ε are means over polarisations. The film is free-standing and has that mean ε, and the sunlight is AM1.5G. The sphere is far smaller than the wavelength, and a value for a range is a mean over photon energy.", "The lowest plasmon is taken as the first energy at which ε₁ rises through zero with an ε₂ under 2, or under 5 if that zero is sharp. The strongest peak of energy loss can lie far higher. Over 8 eV ε₁ often grazes zero, so the plasmon can be many eV wide, and another zero could have counted. Its energy hasn't been tested against measurement."], "structure": {"cell": {"a": 9.971, "b": 6.371, "c": 10.698}, "sites": [["Mg", "2a", 0, 0, -0.0001], ["Mg", "2a", 0, 0, 0.5], ["Mg", "4c", 0.2515, 0, 0.1712], ["Mg", "4c", 0.2528, 0, 0.6713], ["Mg", "4d", 0, 0.2494, 0.7539], ["Mg", "4e", 0.5, 0.2492, 0.2401], ["Mg", "8f", 0.2705, 0.2502, 0.4255], ["Zn", "2b", 0.5, 0, 0.0056], ["Si", "2b", 0.5, 0, 0.5058]], "relaxed_in": "r²SCAN", "starting_structure": "a calculated one from the Alexandria database"}, "values": {"unscreened_plasma_energy_of_free_electrons_eV": 5.11, "least_unscreened_plasma_energy_over_polarisations_eV": 5.0, "polarisation_of_plasmon_and_onset": "none, as they are those of the mean ε", "lowest_plasmon_eV": 11.55, "interband_onset_eV": null, "reflectance_percent": {"450 nm": 88, "550 nm": 87, "633 nm": 86, "650 nm": 86}, "permittivity_at_633_nm": {"ε1": -32, "ε2": 16}, "interband_ε2": {"0.5 eV": 171, "0.75 eV": 125, "1 eV": 83, "1.25 eV": 52, "1.5 eV": 31, "2 eV": 15, "3 eV": 4.0, "5 eV": 0.77}, "plasmonic_quality_−ε1/ε2_at_633_nm": 2.0, "colour_CIELAB": {"L*": 95, "a*": 0, "b*": 0, "C*": 1}, "sunlight_absorbed_by_an_opaque_piece_percent": 14, "daylight_through_a_10_nm_film_percent": 19, "width_of_hyperbolic_range_eV": 0.0, "absorption_of_a_small_sphere_in_water_um2_per_um3": {"400 to 700 nm": 5.6, "700 to 1350 nm": 1.4}, "mean_interband_ε2_from_800_to_2500_nm": 87}, "ground_state": {"method": "r²SCAN", "program": "dft", "energy_above_hull_meV_per_atom": 87, "magnetic_order": "none"}, "notes_on_the_results": {"notes": ["The free electrons' plasma energy is 5.11 eV (5.2 along a, 5.0 along b and 5.1 along c). With the transitions between bands, the lowest plasmon lies at 11.55 eV, where the mean ε₁ rises through zero and ε₂, with the free electrons' part, is 0.10.", "The mean ε₂ of the transitions between bands is already over 1 at 0.3 eV, the lowest energy that is looked at, so no onset is given. But it falls under 1 higher up. Counting only energies below 5 eV, it stays there longest from 4.64 eV, and that stretch lasts up to 20 eV, as far as is looked. A clear window, in which it stays under 1 just above the plasmon, is looked for only where the plasmon lies under 5 eV.", "The absorption of a small sphere of it in water has no strong, clear peak between 0.5 and 5 eV, but rises to 240 μm² per μm³ by 5 eV. The sphere's plasmon needs ε₁ near −3.5 and a small ε₂."]}, "run_times": {"this_property": ["r²SCAN single point with independent-particle optics (16 atoms, 180 k-points, 181 bands, k·p interpolation between the k-points): 3.5 min on 4 vCPUs (AMD EPYC)."]}}